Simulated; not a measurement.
{"formula": "Sb2O5", "space_group": "Cmmm", "property": "Mössbauer parameters", "of": {"nucleus": "121Sb"}, "method": {"name": "r²SCAN", "program": "dft", "known_error": "In our tests its isomer shifts missed 16 measured ones by 0.5 mm/s on average, and its quadrupole couplings missed 83 measured ones of various elements, three of them Sb's, by 10% in the median."}, "notes": ["The parameters are for atoms at rest. Velocities are for the γ ray of 37.13 keV. The coupling is eQVzz, for the ground level's tabulated quadrupole moment Q of −543 mb (Stone, IAEA, INDC(NDS)-0833, 2021).", "The isomer shift is against InSb, from the density at the nucleus by a straight line that is fitted to the measured shifts of 16 sites. In our tests that line put InSb itself at +0.47 mm/s, and not at zero. How well it ranks similar crystals hasn't been tested.", "Spin–orbit coupling is left out, which can move the gradients at and beside Sb. In our tests it moved some heavy elements' by next to nothing, and Bi's in Bi₂Se₃ by over half."], "caution": "The crystal's structure or ground state is in some doubt; see the notes after the results.", "values": {"sites": {"Sb": {"isomer_shift_mm_per_s": 9.54, "quadrupole_coupling_mm_per_s": 5.59, "Vzz_1e21_V_per_m2": -12.7, "asymmetry": 0.67, "Vzz_axis": "along c (towards a neighbouring O)"}}}, "structure": {"cell": {"a": 3.906, "b": 12.808, "c": 3.787}, "sites": [["Sb", "4i", 0, 0.1479, 0], ["O", "2a", 0, 0, 0], ["O", "4i", 0, 0.3124, 0], ["O", "4j", 0, 0.1523, 0.5]], "relaxed_in": "r²SCAN", "starting_structure": "a calculated one from the Materials Project"}, "ground_state": {"method": "r²SCAN", "program": "dft", "energy_above_hull_meV_per_atom": 90, "magnetic_order": "none"}, "notes_on_the_results": {"notes": ["By Löwdin's projections, Sb's valence shell holds 0.92 s and 1.70 p electrons, of which the p orbital along the axis of Vzz holds 0.57 electrons, and the two across it 0.57 each on average. These counts move charge from anions to cations, so they compare only between sites with like neighbours, and to about 0.03 electron. In our tests an imbalance of under 0.2 electron followed the gradient poorly. In a few test crystals an s electron was worth about −19 mm/s of shift, and a p electron +1.", "The remaining notes are on the crystal's structure and ground state.", "The crystal's relaxation began in space group Pmmn with 14 atoms in the primitive cell, and ended within 0.03 Å of the higher symmetry of space group Cmmm.", "The crystal lies 90 meV per atom above another structure of this formula, a measured one (COD 9011205) in space group C2/c.", "In r²SCAN, a gap as narrow as this crystal's is often half the real one, or less."]}, "run_times": {"this_property": ["r²SCAN single point with electric field gradients (7 atoms, 400 k-points): 7 s on 4 vCPUs (AMD EPYC).", "r²SCAN single point (7 atoms, 400 k-points): 11 s on 4 vCPUs (AMD EPYC).", "Together these used 72 vCPU-seconds."]}}